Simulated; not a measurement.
{"film": "amorphous In–Ga–Zn oxide (In:Ga:Zn = 1:4:1)", "defect": "an added O₂ molecule", "series": "O₂ molecules in amorphous In–Ga–Zn oxide (In:Ga:Zn = 1:4:1), from site to site", "method": "Plane-wave PAW DFT in our DFT code, at the one k-point (¼, ¼, ¼) and at the film's own fixed lattice. r²SCAN found the structures, with the middle of a smooth cutoff at 330 eV in the searches and then at 540 eV. HSE06, DD-PBE0 and HISS are single points at those structures, at 510 eV. DD-PBE0 has 1/ε∞ = 0.294 of exact exchange, by the film's calculated ε∞, and HISS is a double range-separated hybrid. An even number of electrons was relaxed without spin, and then tested for a lower magnetic state in r²SCAN, but not in the hybrids. \"HSE06, relaxed\" is no single point, but has each structure converged again in HSE06. At each charge DFT relaxed starting structures about the site. Where a first round of those gave a form of the wanted sort, with an even number of electrons, a learned potential proposed more. The lowest form of that sort was taken, which needn't be the lowest in the cell. Where hops were searched, it then settled, step by step, into any lower minimum that it reaches with its charge kept, either over less than 0.2 eV or, if that minimum is no hop away, by a way no higher than its lowest hop. The film wasn't annealed about it. The two added O stay bonded: as a molecule at 0, a superoxide at −1 and a peroxide at −2. Unlike other even forms, the molecule was relaxed with spin, as a triplet, and has to keep at least 1.4 of its spin of 2 on its own atoms. Two separate added O may lie lower, and so may the charge −4, as two oxide ions. The first starts lay within about 3.5 Å of the chosen O, and were followed wherever they relaxed to. No dispersion correction was added, which would lower a molecule's energy in the film. Its turning and rattling are treated as harmonic vibrations, which is crude in a wide void. A formation energy has the Fermi level at the same method's conduction edge, counts O from ½O₂ at rest, and has Kumagai and Oba's correction for a charge's images. A level (q/q′) is the Fermi level at which those charges' lowest forms tie. Unless they say otherwise, levels are counted from the same method's conduction edge in the perfect cell, with its atoms at rest, so a positive one is in the band. The valence edge is that cell's highest filled level, and a level under it means that the holes would rather be in the band. Two charges' forms may lie at different places, and what is calculated from both then includes the energy of that move. The edges are from a 2×2×2 mesh through Γ. Electrons that spread over more than a quarter of the atoms are the band's, and give no value. Atoms' charges and spins, lengths and harmonic wavenumbers are r²SCAN's, the last with all but the defect's own atoms held. A free energy adds the ideal gases, those atoms' modes and an O₂'s spin states, less the chosen O's three modes for each O of the film that those atoms include or replace, and no other change in the film's vibrations or edges. To see whether the glass itself had relaxed, each of r²SCAN's forms was undone and relaxed, which can miss a gain. A form one hop away wasn't, and may include one. It's the end of a hop that was recorded, and others may end lower. In, Ga and Zn count as bonded to O, F or N within 2.65, 2.35 and 2.5 Å, and to Cl within 0.35 more. Two anions are bonded within 2.1 Å, or 2.3 with Cl. A metal's count of O leaves out an added O₂. Its bond to O is broken or made if it passes that length by 0.15 Å on both sides. Coordinates are in Å from the middle of the defect's anions, or from the O that has most of a lone hole, as are a form's distances to the chosen site and to other forms. The film's change leaves out any atom that is added or taken out, with its bonds.", "film's_making": "The film is modelled by 8 cubic, periodic and stoichiometric cells of 174 atoms, with no surface and no hydrogen of their own. A learned potential cooled each from a melt, at 10 K/ps from 1,900 to 700 K, at no pressure. r²SCAN relaxed the cells to zero pressure, though a cube keeps a shear stress of about 1 GPa, and aged them: it put a vacancy (neutral, and +2) or a proton at each O, or a hydride beside each metal atom, relaxed, undid that and relaxed again, and kept any form that was over 0.04 eV lower with no O–O or metal–metal bond. A wider search can still find lower ones. A sputtered or ALD film isn't made so, and its structure may differ.", "known_errors": "At 30 sites of ten such defects in three compositions, r²SCAN's search was repeated with up to twice the starts and other random shakes. Of their 55 forms, 51 kept their energy within 0.05 eV. The other four differed by 0.3 to 0.5 eV (20 to 35% of r²SCAN's mean gap), two each way, so a search can miss a lower form. In cells four times as large, relaxed again in r²SCAN at the lower cutoff and with no new search, 55 formation energies moved by 0.13 eV, and 39 levels by 0.12 (root mean squares; both about 9% of that gap). Those of charged added O, of two holes and of two trapped electrons moved by up to 0.5. At the same structures, 16 r²SCAN levels differed in VASP by 0.04 eV, and 47 formation energies by 0.08 (root mean squares; 3 and 6% of that gap). From each method's conduction edge, 27 two-electron levels of added O, and of N, F or Cl in an O's place, lay on average 0.60 eV higher in r²SCAN than in the RPA with G₀W₀'s edge, and 0.42 higher in HSE06 (20 and 14% of G₀W₀'s gap). DD-PBE0's and HISS's differed from the RPA's by 2 and 4% of it (root mean squares).", "lab_check": "No energy or level of this defect in an amorphous film was compared with a measurement, so those and their trends with composition are unchecked. We found no sound measured energy of a peroxide of In, Ga or Zn. In crystals, the enthalpies of making Li₂O₂, SrO₂ and BaO₂ from their metals' oxides and O₂ were compared with measured ones, at 298 K and with r²SCAN's harmonic modes. HSE06's were too high by 0.29 eV for each added O (a root mean square; 49% of their size), which misses our bar of 0.2 eV, DD-PBE0's by 49%, HISS's by 41% and r²SCAN's by 27%. HSE06's changes between metals were off by 17% of the measured changes, within our bar of 50%. HSE06's gap of amorphous InGaZnO₄ is 21% under measured ones, and DD-PBE0's and HISS's are 8 to 9% over.", "cell": {"atoms": "In12 Ga48 Zn12 O102", "side_Å": 12.91, "film's_density_g/cm³": 5.53}, "site": "cell 1, site 92, an O that was chosen beside its cell's widest void", "cell's_gap_eV": {"r²SCAN": 2.08, "HSE06": 3.2, "DD-PBE0": 4.34, "HISS": 4.18, "HSE06, relaxed": 3.25}, "calculated_static_permittivity_in_the_correction": 11.9, "charges": [{"charge": "0", "starting_structures": "28, of which 2 shared their charge with a band, or had another spin on the molecule", "it_is": "a triplet O₂ molecule", "bonds": ["O–O at 1.213 Å"], "its_anions": [{"atom": "O", "its_metals_(and_how_many_O_each_has)": "Zn at 2.37 Å (4 O)", "Bader_charge_e": -0.11, "spin": 0.85}, {"atom": "O", "its_metals_(and_how_many_O_each_has)": "Zn at 2.50 Å (4 O)", "Bader_charge_e": -0.03, "spin": 0.94}], "from_the_chosen_site_Å": 6.67, "film's_change": {"furthest_move": "O by 0.37 Å"}, "its_own_atoms'_wavenumbers_cm⁻¹": [1515, 250, 200, 166, 142, 99], "formation_energy_eV": {"r²SCAN": 0.41, "HSE06": 0.89, "DD-PBE0": 0.86, "HISS": 0.82, "HSE06, relaxed": 0.86}, "to_add_for_a_free_energy_eV": {"against": "0.2 bar of O₂", "100 °C": 0.64, "250 °C": 0.88}}, {"charge": "−1", "starting_structures": "14, of which 1 shared their charge with a band, or had another spin on the molecule", "it_is": "a superoxide ion", "bonds": ["O–O at 1.323 Å"], "its_anions": [{"atom": "O", "its_metals_(and_how_many_O_each_has)": "Zn at 2.16 Å (4 O)", "Bader_charge_e": -0.37, "spin": 0.48}, {"atom": "O", "its_metals_(and_how_many_O_each_has)": "Zn at 2.14 Å (4 O), In at 2.46 Å (5 O)", "Bader_charge_e": -0.41, "spin": 0.46}], "from_the_chosen_site_Å": 6.61, "film's_change": {"furthest_move": "Zn by 0.78 Å", "move_over_0.5_Å": "1 Zn", "bonds_broken": "2 In–O and 1 Zn–O", "bonds_made": "2 Zn–O"}, "atoms_within_3.5_Å_xyz": "O -0.07 0.66 -0.03; O 0.07 -0.66 0.03; Zn -0.70 -1.64 -1.70; Zn -1.08 1.33 -1.82; In 1.52 -1.13 1.97; O -0.17 -0.07 -2.79; O 2.73 -0.30 0.49; O -0.16 0.14 2.79; O -2.45 -0.87 1.15; Ga -2.03 0.25 2.54; Ga -3.37 -0.19 -0.29; O -2.69 -1.12 -1.76; O -2.94 1.53 -0.90; Zn -1.67 -2.66 1.41", "its_own_atoms'_wavenumbers_cm⁻¹": [1185, 407, 277, 256, 178, 154], "highest_filled_Kohn–Sham_level,_where_it's_over_the_valence_edge_and_lies_at_the_defect,_from_the_conduction_edge_eV": {"r²SCAN": -0.89, "HSE06": -2.14, "DD-PBE0": -3.31, "HISS": -3.21, "HSE06, relaxed": -2.02}, "formation_energy_eV": {"r²SCAN": -0.3, "HSE06": -0.12, "DD-PBE0": -0.6, "HISS": -0.6, "HSE06, relaxed": -0.17}, "of_which_the_images'_correction_in_r²SCAN_eV": 0.07, "to_add_for_a_free_energy_eV": {"against": "0.2 bar of O₂", "100 °C": 0.7}}, {"charge": "−2", "starting_structures": "49", "it_is": "a peroxide ion", "bonds": ["O–O at 1.492 Å"], "its_anions": [{"atom": "O", "its_metals_(and_how_many_O_each_has)": "Zn at 2.07 Å (4 O), Ga at 2.16 Å (4 O)", "Bader_charge_e": -0.7}, {"atom": "O", "its_metals_(and_how_many_O_each_has)": "Zn at 2.04 Å (4 O), Zn at 2.19 Å (4 O), In at 2.35 Å (5 O)", "Bader_charge_e": -0.73}], "from_the_chosen_site_Å": 6.73, "film's_change": {"furthest_move": "O by 1.02 Å", "move_over_0.5_Å": "2 O, 1 Zn and 2 In", "bonds_broken": "3 In–O and 2 Zn–O", "bonds_made": "2 In–O and 2 Zn–O"}, "atoms_within_3.5_Å_xyz": "O -0.37 0.65 -0.03; O 0.37 -0.65 0.03; Zn 0.00 -1.28 -1.86; Zn -0.35 1.67 -1.83; Ga -2.48 0.25 -0.32; Zn -0.78 -2.17 1.10; O -2.09 -0.62 1.39; O 0.59 0.58 2.59; In 2.10 -0.71 1.62; Ga -1.26 0.68 2.43; O -2.01 -0.67 -1.90; O 0.64 0.32 -2.81; O -2.33 2.03 -1.01; O 0.72 -2.08 2.48; O 3.36 0.14 0.20; O -1.48 -3.08 -0.48; O 0.99 -2.97 -1.48", "its_own_atoms'_wavenumbers_cm⁻¹": [832, 455, 427, 338, 278, 266], "highest_filled_Kohn–Sham_level,_where_it's_over_the_valence_edge_and_lies_at_the_defect,_from_the_conduction_edge_eV": {"r²SCAN": -0.78, "HSE06": -1.97, "DD-PBE0": -3.12, "HISS": -2.94, "HSE06, relaxed": -1.9}, "formation_energy_eV": {"r²SCAN": -0.42, "HSE06": -0.4, "DD-PBE0": -1.36, "HISS": -1.27, "HSE06, relaxed": -0.49}, "of_which_the_images'_correction_in_r²SCAN_eV": 0.37, "to_add_for_a_free_energy_eV": {"against": "0.2 bar of O₂", "100 °C": 0.77}}], "between_the_charges'_forms_in_r²SCAN_Å": {"0 and −1": 0.2, "0 and −2": 1.0, "−1 and −2": 0.8}, "levels_from_the_conduction_edge_eV": {"(0/−2)": {"r²SCAN": -0.42, "HSE06": -0.64, "DD-PBE0": -1.11, "HISS": -1.05, "HSE06, relaxed": -0.68}, "(0/−1)": {"r²SCAN": -0.71, "HSE06": -1.0, "DD-PBE0": -1.47, "HISS": -1.42, "HSE06, relaxed": -1.03}, "(−1/−2)": {"r²SCAN": -0.12, "HSE06": -0.29, "DD-PBE0": -0.76, "HISS": -0.68, "HSE06, relaxed": -0.32}}, "correlation_energy_U,_the_second_electron's_level_less_the_first's_eV": {"r²SCAN": 0.59, "HSE06": 0.72, "DD-PBE0": 0.71, "HISS": 0.74, "HSE06, relaxed": 0.71}, "stablest_of_these_charges_at_the_conduction_edge,_before_any_hop": {"r²SCAN": "−2", "HSE06": "−2", "DD-PBE0": "−2", "HISS": "−2", "HSE06, relaxed": "−2"}, "those_methods_agree_on_it": true, "note_on_the_runs": "A run of rough relaxations has up to four, with the time of all and the steps of the longest.", "run_times": ["rough r²SCAN relaxations of a search, in our DFT code, 7 runs (176 atoms): 451 to 3,001 s each on 8 vCPUs (AMD EPYC, Intel Xeon).", "rough r²SCAN relaxations of a search, in our DFT code, 31 runs (174 to 176 atoms): 110 to 5,424 s each on 4 vCPUs (AMD EPYC, Intel Xeon).", "relaxations with a learned potential, and not DFT, 2 runs (176 atoms): 7 s each on one shared H100.", "r²SCAN relaxation and single point, in our DFT code (176 atoms): 491 s on 16 vCPUs (AMD EPYC).", "single points in HSE06, DD-PBE0, HISS, with the search for lower states, in our DFT code, 3 runs (176 atoms): 38 to 208 s each on one H100.", "HSE06 relaxation and single point, in our DFT code, 3 runs (176 atoms): 24 to 81 s each on one H100.", "r²SCAN force constants by finite differences, in our DFT code, 4 runs (174 to 176 atoms): 193 to 893 s each on 8 vCPUs (AMD EPYC, Intel Xeon).", "r²SCAN relaxation and single point, in our DFT code, 2 runs (176 atoms): 454 to 469 s each on 8 vCPUs (AMD EPYC, Intel Xeon).", "the molecule O₂ in each method, in our DFT code (2 atoms): 68 s on one H200.", "rough r²SCAN relaxations of a search, in our DFT code (174 atoms): 8 s on one H200.", "r²SCAN relaxation and single point, in our DFT code (174 atoms): 13 s on one H100.", "single points in HSE06, DD-PBE0, HISS, with the search for lower states, in our DFT code (174 atoms): 50 s on one H200.", "HSE06 relaxation and single point, in our DFT code (174 atoms): 20 s on one H200.", "single points in r²SCAN, HSE06, DD-PBE0, HISS, with the search for lower states, in our DFT code (174 atoms): 117 s on one H200.", "single points in HSE06, with the search for lower states, in our DFT code (174 atoms): 35 s on one H200."]}